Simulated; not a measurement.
{"fragment": "Zn(acac)", "formula": "ZnC5H7O2", "abbreviations": {"acac": "acetylacetonate, C5H7O2"}, "face": "Rh(111)", "about": "Part of a network of reactions for the thermal atomic layer deposition of Rh on itself. The slab was cut from the crystal at rev-vdW-DF2's lattice (a = 3.811 Å), and is 6.6 Å thick, with its lowest 50% of atoms held. In rev-vdW-DF2's tests of this slab with Cl, CO and an adatom, a finer k-mesh than the energies' moved an energy of adsorption by up to 0.01 eV (0.6%), a wider cell (where the site was the same) by 0.04 eV (2.1%), and more held layers by 0.06 eV (3.0%), where the percentages are of those energies' mean size. The clean slab has no moment in rev-vdW-DF2, but r²SCAN+rVV10 has a magnetic state that is 3 meV an atom lower, which isn't used.", "method": "Plane-wave PAW DFT. rev-vdW-DF2 made the structures and vibrations, from starts that learned potentials proposed, and r²SCAN+rVV10, optB88-vdW and RPBE are single points on those structures. optB88-vdW is close kin to rev-vdW-DF2, so their agreement shows little, and RPBE has no dispersion, so it binds large fragments too weakly. A star marks what is adsorbed. Each fragment is alone in its cell on a clean face, where a film that grows is crowded and rough. Energies are electronic, with no zero-point energy unless they say so. The slab is Rh64, with its lowest 32 atoms held, in a cell of 1.01 nm² by 25 Å, with a dipole correction. Its k-mesh is 2×2 shifted for structures and 3×3 shifted for energies, which are extrapolated from a Gaussian smearing of 0.2 eV. Each energy had a search for lower electronic states. rev-vdW-DF2's also tested for a magnet, and the other methods have spin only where it found one. Free molecules and solids were relaxed in rev-vdW-DF2 too, in cells and meshes of their own, and each method has one cutoff for them and the slab. Atoms count as bonded within 1.22 times the sum of their covalent radii plus 0.1 Å, and hollows of different stacking aren't told apart. Wavenumbers are with the slab held still, so by the reduced mass the stretch of a bond to one of its atoms is too low, by up to about half where that atom is much the lighter.", "search": "The learned potential PET-MAD relaxed 112 starts, which were made by docking it at random sites. It then tried 96 changes to the lowest. Another learned potential relaxed 144 more starts. DFT relaxed 5 of the proposed structures.", "known_errors": ["Against 9 binding energies of H, O and small molecules on Ru, Rh and Ir, derived from measurements, the mean absolute error was 0.33 eV (29% of the mean size) in rev-vdW-DF2, 0.49 (43%) in r²SCAN+rVV10, 0.33 (29%) in optB88-vdW and 0.29 (25%) in RPBE. In rev-vdW-DF2, all of them were too strong. RPBE's error is mostly that of NH₃ and two alkanes, which it binds too weakly or not at all. In rev-vdW-DF2, 7 differences between them of over 0.2 eV (0.61 on average) were 25% off, and 100% had the right sign. So rev-vdW-DF2 missed our pass mark (0.2 eV and 25%, with differences under 50% off and 85% right in sign). Trends between faces are barely tested. No measured case had a halogen, a precursor or a large ligand, or was on Mo or a compound.", "In all 26 whole reactions that were checked against tabulated enthalpies (of metal halides, carbonyls and RuO₄), all four methods put the way from the gaseous precursor to the film too far uphill, by a mean 1.6 to 1.9 eV a molecule (47% to 57% of the mean size). Their spread doesn't show this error, and how it's shared among the steps is unknown.", "A random 75 early fragments were searched again, about three times as hard and from another seed. In rev-vdW-DF2 that found a state over 0.1 eV lower (3% of a mean formation energy) in 6 of them, by at most 0.8 eV. The larger ones among them had had about 50 to 65 starts on PET-MAD, where later ones have 112."], "first_starts_that_became_something_else_on_PET-MAD": {"Zn* + acac*": 2}, "formation_energy_eV": {"reaction": "Zn(solid) + 5 CH4(g) + 2 H2O(g) → Zn(acac)* + 8.5 H2(g)", "rev-vdW-DF2": 3.5, "r²SCAN+rVV10": 3.83, "optB88-vdW": 3.33, "RPBE": 6.02, "range": "2.69 eV, 65% of their mean size (0.50 eV without RPBE)", "signs": "agree"}, "in_rev-vdW-DF2": {"bonded": "Zn to 3 Rh; C to 1 Rh (×2); O to 1 Rh", "bonds_to_the_slab_Å": {"Zn1–Rh(s)": [2.53, 2.58, 2.59], "C8–Rh(s)": [2.19], "C10–Rh(s)": [2.18], "O15–Rh(s)": [2.1]}, "own_bonds_Å": {"C2–C6": 1.51, "Zn1–O7": 1.97, "C6–O7": 1.28, "C6–C8": 1.45, "C8–C10": 1.49, "C10–C11": 1.52, "Zn1–O15": 2.25, "C10–O15": 1.37}, "bader_charge_e": -0.03, "bader_charges_e": {"Zn1": 0.74, "C2": 0.01, "C6": 0.79, "O7": -1.14, "C8": -0.12, "C10": 0.51, "C11": 0.02, "O15": -1.02}, "work_function_eV": {"clean": 5.43, "with_it": 4.57}, "d_band_centre_of_the_bonded_atoms_when_clean_eV": -1.77, "largest_move_of_a_slab_atom_Å": 0.13, "wavenumbers_cm-1": "62 77 87 95 117 136 157 163 175 222 232 261 284 317 374 437 499 532 597 631 807 847 904 951 979 981 998 1088 1158 1188 1334 1337 1344 1397 1406 1415 1417 1447 2896 2935 2974 2983 2997 3022 3029", "poses_and_their_eV_above_it_on_the_structures_mesh": [["Zn to 3 Rh; C to 1 Rh (×2); O to 1 Rh", 0.0], ["Zn to 3 Rh; C to 1 Rh", 0.02], ["Zn to 3 Rh; C to 1 Rh (×2); O to 1 Rh", 0.02], ["Zn to 3 Rh; C to 1 Rh", 0.05], ["Zn to 3 Rh; C to 1 Rh; O to 1 Rh", 0.16]], "structure_Å": "Zn1 0.00 0.00 2.03; C2 -2.47 3.07 3.40; H3 -2.55 3.01 4.50; H4 -3.42 3.44 2.98; H5 -1.66 3.78 3.17; C6 -2.12 1.70 2.87; O7 -0.95 1.28 3.18; C8 -3.14 0.95 2.17; H9 -4.14 1.36 2.38; C10 -3.16 -0.54 2.10; C11 -4.09 -1.25 3.07; H12 -5.10 -0.82 3.05; H13 -3.68 -1.14 4.09; H14 -4.15 -2.32 2.84; O15 -1.94 -1.15 2.01; Rh(s) -1.37 -0.86 0.00; Rh(s) 1.38 -0.81 0.07; Rh(s) 0.01 1.58 -0.02; Rh(s) -2.71 1.57 0.12; Rh(s) -4.04 -0.80 0.13"}, "run_times": ["a search for a fragment's poses with the learned potential PET-MAD (79 atoms): 864 s on 16 vCPUs (Intel Xeon).", "relaxations with a learned potential, and not DFT (79 atoms): 21 s on one shared H100.", "rev-vdW-DF2 relaxation of a slab, 6 runs (64 to 79 atoms): 27 to 262 s each on 16 vCPUs (AMD EPYC, Intel Xeon).", "rev-vdW-DF2 single point on a slab, with a search for lower electronic states, 4 runs (64 to 79 atoms): 18 to 461 s each on 16 vCPUs (AMD EPYC, Intel Xeon).", "r²SCAN+rVV10 single point on a slab, with a search for lower electronic states, 2 runs (64 to 79 atoms): 101 to 125 s each on 16 vCPUs (AMD EPYC).", "optB88-vdW single point on a slab, with a search for lower electronic states, 2 runs (64 to 79 atoms): 40 to 49 s each on 16 vCPUs (AMD EPYC).", "RPBE single point on a slab, with a search for lower electronic states, 2 runs (64 to 79 atoms): 29 to 177 s each on 16 vCPUs (AMD EPYC, Intel Xeon).", "rev-vdW-DF2 force constants of an adsorbate by finite differences in the DFT code, 3 runs (79 atoms): 434 to 592 s each on 16 vCPUs (AMD EPYC)."]}